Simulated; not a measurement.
{"formula": "Ca2Hf7O16", "space_group": "R-3", "property": "point defect", "of": {"defect": "O vacancy", "site": ["O", "6c", 0, 0, 0.4263]}, "method": {"name": "HSE06 supercell at one k-point, with the atoms held where r²SCAN left them after a search in PBEsol, and corrected for its size", "program": "VASP 6.6.1, with our DFT code for the band gap and the permittivities, and pydefect 0.10.1 for the correction", "known_error": "Seven anion vacancies' levels were 0.5 eV from measured ones on average."}, "notes": ["The remaining notes are on the crystal's structure and ground state.", "The gap in r²SCAN is typically 20 to 30% too narrow, by our tests."], "caution": "Some of these results are doubtful; see the notes after them.", "structure": {"cell": {"a": 6.327, "c": 26.355}, "sites": [["Ca", "6c", 0, 0, 0.3333], ["Hf", "3a", 0, 0, 0], ["Hf", "18f", 0.0016, 0.3725, 0.8859], ["O", "6c", 0, 0, 0.238], ["O", "6c", 0, 0, 0.4263], ["O", "18f", 0.0076, 0.2882, 0.9596], ["O", "18f", 0.0135, 0.2876, 0.1361]], "relaxed_in": "r²SCAN", "starting_structure": "a calculated one from the Materials Project"}, "values": {"host_band_gap_eV": 5.98, "stable_charges": null, "transition_levels": [{"charges": "+2/0", "above_valence_band_eV": 4.18, "below_conduction_band_eV": 1.8}, {"charges": "0/-2", "above_valence_band_eV": null, "below_conduction_band_eV": null}]}, "ground_state": {"method": "r²SCAN", "program": "our DFT code", "energy_above_hull_meV_per_atom": 3, "magnetic_order": "none"}, "notes_on_the_results": {"notes": ["Charges from +2 to −2 were calculated, in a supercell of 75 atoms whose images lie 9.5 Å apart. There, at one mean-value k-point, away from Γ, VASP relaxed twelve defect structures with PBEsol, and then, with r²SCAN, the best at each charge that the defect held. A relaxation stops, often at its first step in the second functional, once it is predicted to gain under 4 meV more in the first or 8 meV in the second, and that gain is counted. One that runs out of steps may have up to 50 meV left. The size correction (after Kumagai and Oba) uses a static permittivity of 18.3 to 18.9 by axis. Of three sites it is on the one that is lowest at a charge of +2, by 0.89 and 1.31 eV in PBEsol. Its other charges were started only there, and on another site its levels may differ. Of the four sites that O has, only three were calculated.", "VASP then ran HSE06 on five of the defect's structures and on the perfect cell, with the atoms held. Those are the states that were stable in r²SCAN or might become so, and the hybrid hasn't tested any other charge. The valence-band top is the perfect cell's highest level, moved by r²SCAN's step from its k-point to the true top, and the gap of 6.0 eV is HSE06's by our DFT code. These values leave out spin–orbit coupling, which hardly changes the ground state's gap.", "The study in r²SCAN has these doubts. At a charge of −2, but for the move of the conduction-band bottom to HSE06's, electrons are bound hardly more deeply than in the perfect crystal, if at all, and may lie on the host. So that charge isn't counted. Whether a charge more negative than 0 is stable isn't known, since that turns on an energy that this method can't give. The hybrid ran only on its structures, so a level beside a charge of −2 isn't settled here either.", "As the Fermi level rises through the gap, the defect's charge seems to go from +2 to 0, then −2. (+2/0) lies 4.18 eV above the valence-band top and 1.80 eV below the conduction-band bottom. It takes more than one electron at once (negative U), and there the charge +1 lies 0.21 eV higher. (0/−2) isn't settled, and came out 4.66 eV above the valence-band top and 1.31 eV below the conduction-band bottom. It takes more than one electron at once, but there the charge −1 lies 0.07 eV higher, so near that a negative U isn't shown.", "Counting from the valence-band top, the study from r²SCAN's energies, in the same gap, has (+2/0) at 4.10 eV; (0/−2) at 4.58 eV. Not all of that study's levels are settled.", "At a charge of +2, its 3 nearest Hf (at first 2.08 Å away) move about 0.2 Å outwards, its nearest Ca (at first 2.45 Å away) moves about 0.15 Å outwards, and its 3 nearest O (at first 2.51 Å away) move about 0.35 Å inwards. At a charge of 0, its 3 nearest Hf (at first 2.08 Å away) move about 0.05 Å inwards, its nearest Ca (at first 2.45 Å away) moves about 0.1 Å outwards, and its 3 nearest O (at first 2.51 Å away) move about 0.05 Å inwards. At a charge of −2, its 3 nearest Hf (at first 2.08 Å away) move about 0.15 Å inwards, its nearest Ca (at first 2.45 Å away) moves about 0.05 Å outwards, and its 3 nearest O (at first 2.51 Å away) move by under 0.05 Å on average.", "HSE06 often makes so wide a gap too narrow, by a few tenths of an eV or, in the widest, by over 2 eV, so levels may lie further from one edge or both than is given, and one just inside the true gap may be missed."]}, "run_times": {"this_property": ["Our DFT code, r²SCAN single point (25 atoms, 32 k-points): 12 s on 4 vCPUs (Intel Xeon 6975P-C).", "Our DFT code, HSE06 single point with band energies (25 atoms, 25 k-points, bands at 2 k-points): 86 s on 16 vCPUs (AMD EPYC).", "Our DFT code, r²SCAN single point with band energies (25 atoms, 81 k-points, bands at 4 k-points): 24 s on 4 vCPUs (Intel Xeon 6975P-C).", "Our DFT code, r²SCAN DFPT Γ-point phonons, permittivity and Born charges with their ground state (25 atoms, 32 k-points, further k-points of its own for the field's response): 3.0 min on 4 vCPUs (AMD EPYC 9R45).", "pydefect, finite-size charge corrections, 18 runs: 2 to 3 s each on 4 vCPUs, summing to 45 s.", "Its runs, timed or not, include those on the perfect crystal, and the semilocal search for the defect's structures."]}}